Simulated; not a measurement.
{"formula": "NaCrW2O8", "space_group": "P2/c", "property": "electric field gradients and quadrupole couplings", "method": {"name": "r²SCAN+U (U = 1 eV on Cr and 3 eV on W)", "program": "dft", "known_error": "In our tests on 74 crystals, none a known magnet or with a U, 83 quadrupole couplings lay typically 10% from the measured ones, but small ones can be far off, and in four salts with nearly degenerate d orbitals Fe's Mössbauer splittings were mostly 1.6 to 3 times too large."}, "notes": ["The gradients are for atoms at rest. Vzz is the tensor's principal value of largest size. A coupling is the size of eQVzz/h, for the isotope's tabulated quadrupole moment Q (Stone, IAEA, INDC(NDS)-0833, 2021). A site's number counts its element's sites in the structure's order.", "Spin–orbit coupling is left out, which can move the gradients at and beside W. In our tests it moved some heavy elements' by next to nothing, and Bi's in Bi₂Se₃ by over half.", "We haven't compared a gradient at W with measurement, so the known error doesn't cover it.", "The gradients are those of the magnetic state, whose order, uneven filling of the orbitals or slight distortion can give a site a gradient or an asymmetry that the structure's symmetry forbids. Where it makes a site's atoms differ, the largest is given. An NQR line leaves out the hyperfine field of that order, which would split it.", "The remaining notes are on the crystal's structure and ground state.", "In our tests on oxides, the gap in r²SCAN with a U missed measured ones by 0.5 eV on average, and was about as often too wide as too narrow.", "r²SCAN+U can choose the wrong magnetic order, or give one to a crystal that really has none."], "caution": "Some of these results are doubtful; see the notes after them.", "values": {"sites": {"Na": {"Vzz_1e21_V_per_m2": -0.77, "asymmetry": 0.04, "Vzz_axis": "at 40° to its shortest bond (to O)", "isotope": "23Na", "quadrupole_coupling_size_MHz": 1.92, "highest_NQR_line_MHz": 0.962}, "Cr": {"Vzz_1e21_V_per_m2": 0.47, "asymmetry": 0.4, "isotope": "53Cr", "quadrupole_coupling_size_MHz": 1.7, "highest_NQR_line_MHz": 0.875}, "W": {"Vzz_1e21_V_per_m2": 18.9, "asymmetry": 0.96}, "O1": {"Vzz_1e21_V_per_m2": -1.7, "asymmetry": 0.84, "isotope": "17O", "quadrupole_coupling_size_MHz": 1.05, "highest_NQR_line_MHz": 0.285}, "O2": {"Vzz_1e21_V_per_m2": 2.95, "asymmetry": 0.29, "isotope": "17O", "quadrupole_coupling_size_MHz": 1.83, "highest_NQR_line_MHz": 0.539}, "O3": {"Vzz_1e21_V_per_m2": -5.4, "asymmetry": 0.85, "isotope": "17O", "quadrupole_coupling_size_MHz": 3.34, "highest_NQR_line_MHz": 0.906}, "O4": {"Vzz_1e21_V_per_m2": -5.18, "asymmetry": 0.37, "isotope": "17O", "quadrupole_coupling_size_MHz": 3.2, "highest_NQR_line_MHz": 0.937}}}, "structure": {"cell": {"a": 9.808, "b": 5.733, "c": 4.949, "beta": 90.12}, "sites": [["Na", "2e", 0, 0.1916, 0.25], ["Cr", "2f", 0.5, 0.1481, 0.25], ["W", "4g", 0.2646, 0.3179, 0.7361], ["O", "4g", 0.1465, 0.1202, 0.6168], ["O", "4g", 0.1714, 0.4117, 0.0474], ["O", "4g", 0.3771, 0.3742, 0.4216], ["O", "4g", 0.3917, 0.1209, 0.9103]], "relaxed_in": "r²SCAN+U (U = 1 eV on Cr and 3 eV on W)", "starting_structure": "a calculated one from the Materials Project"}, "ground_state": {"method": "r²SCAN+U", "program": "dft", "energy_above_hull_meV_per_atom": 0, "magnetic_order": "antiferromagnetic"}, "notes_on_the_results": {"notes": ["Where the asymmetry is near 1, Vzz's sign and axis say little."]}, "run_times": {"this_property": ["r²SCAN+U single point with electric field gradients (48 atoms, 64 k-points, spin-polarised): 48 s on 16 vCPUs (AMD EPYC)."]}}